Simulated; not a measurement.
{"formula": "RbMg4Bi2Sb", "space_group": "P4/mmm", "property": "effective masses", "method": {"name": "r²SCAN+rVV10 without spin–orbit coupling or phonons, as the bare bands' conductivity masses, averaged over each edge's carriers at 300 K", "program": "The DFT code and BoltzTraP2 26.3.1", "known_error": "Without spin–orbit coupling, masses in compounds of Tl, Pb, Bi, Po or At can be far off, and in our tests on two lead chalcogenides were about four times the measured ones or more."}, "notes": ["A carrier's mass is the harmonic mean over directions.", "The distance to the next band is the least at one k-point, among the states within 0.1 eV of the edge.", "Spin–orbit coupling on its heavy atoms can change the masses markedly.", "Coordinates of k are in the reciprocal axes of the conventional cell.", "The remaining notes are on the crystal's structure and ground state.", "The ground state's two gaps alone don't show whether spin–orbit coupling has inverted the bands.", "Without spin–orbit coupling, the gap in r²SCAN+rVV10 of a compound of Pb, Bi or Po can be far wider than the real one, as it is in PbTe and Bi₂Te₃.", "With spin–orbit coupling a gap in r²SCAN+rVV10 is usually too narrow, unless the bands are inverted, so it needn't be nearer the real one than the gap without."], "values": {"electron_mass_mₑ": 0.38, "electron_masses_by_direction_mₑ": {"in the ab plane": 0.32, "along c": 0.61}, "electron_density_of_states_mass_mₑ": 0.41, "effective_density_of_conduction_states_at_300_K_per_cm3": 6.5e+18, "conduction_bottom_at": "M", "distance_to_the_next_conduction_band_eV": 0.08, "hole_mass_mₑ": 0.54, "hole_masses_by_direction_mₑ": {"in the ab plane": 1.1, "along c": 0.27}, "hole_density_of_states_mass_mₑ": 1.5, "effective_density_of_valence_states_at_300_K_per_cm3": 4.4e+19, "valence_top_at": "near k = (0.07, 0.07, 0)", "distance_to_the_next_valence_band_eV": 0.06}, "structure": {"cell": {"a": 4.735, "c": 11.234}, "sites": [["Rb", "1a", 0, 0, 0], ["Mg", "4i", 0, 0.5, 0.3381], ["Bi", "2h", 0.5, 0.5, 0.1915], ["Sb", "1b", 0, 0, 0.5]], "relaxed_in": "r²SCAN+rVV10", "starting_structure": "a calculated one from the Open Quantum Materials Database"}, "ground_state": {"method": "r²SCAN+rVV10", "program": "dft", "energy_above_hull_meV_per_atom": 0, "magnetic_order": "none"}, "run_times": {"this_property": ["r²SCAN+rVV10 single point with band energies, 2 runs (8 atoms, 32 k-points): 9 s (bands at 1 k-point) and 13 s (bands at 30 k-points) on 4 vCPUs (Intel Xeon).", "r²SCAN+rVV10 single point with band energies, 5 runs (8 atoms, 32 k-points): from 8 s (bands at 246 k-points) to 17 s (bands at 320 k-points) on 16 vCPUs (Intel Xeon), summing to 61 s.", "BoltzTraP2, band interpolation and Boltzmann transport (8 atoms, 6 bands, 629 irreducible k-points): 12 s on 4 vCPUs (AMD EPYC).", "Together these used 19 vCPU-minutes."]}}